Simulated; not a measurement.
{"formula": "Sr4GeS5", "space_group": "I4", "property": "Bader charges", "method": {"name": "r²SCAN+rVV10, with Bader's analysis of the density", "program": "our DFT code", "known_error": "In our tests on over 100 crystals, our DFT code's and VASP's mean charges of an element differed by 0.01 e in the median, and by about 0.3 e at most, in perchlorates, where our DFT code's match a calculation with all the electrons."}, "notes": ["Sites are numbered by element in the order of the structure's list, and are given only where an element's atoms differ by 0.05 e or more.", "A Bader charge is not an oxidation state: in a salt it's usually smaller, and in an alloy it also counts how the atoms share the space.", "Our own script averages the atoms' charges, and gives any maximum of the density on a bond between two like atoms of a non-metal or metalloid to those atoms.", "The remaining notes are on the crystal's structure and ground state.", "The gap in r²SCAN+rVV10 is typically 20 to 30% too narrow, by our tests."], "structure": {"cell": {"a": 9.37, "c": 5.976}, "sites": [["Sr", "8c", 0.1006, 0.2996, 0], ["Ge", "2a", 0, 0, 0.4682], ["S", "2a", 0, 0, 0.0734], ["S", "8c", 0.0974, 0.2937, 0.4987]], "relaxed_in": "r²SCAN+rVV10", "starting_structure": "a calculated one from the Alexandria database"}, "values": {"mean_charges_e": {"Sr": 1.52, "Ge": 0.86, "S": -1.39}, "charges_of_unlike_sites_e": {"S1": -1.26, "S2": -1.42}, "mean_basin_volumes_Å3": {"Sr": 18.7, "Ge": 20.5, "S": 33.4}}, "ground_state": {"method": "r²SCAN+rVV10", "program": "our DFT code", "energy_above_hull_meV_per_atom": 69, "magnetic_order": "none"}, "run_times": {"this_property": ["Our DFT code, r²SCAN+rVV10 single point with Bader charges (10 atoms, 160 k-points): 27 s on 4 vCPUs (AMD EPYC)."]}}